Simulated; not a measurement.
{"series": "Core levels after a step on several surfaces: MgCp₂ binds at X–H and loses Cp as CpH", "what_changes": "the surface", "about": "These values are gathered from the members' own records, and the series may have further members that aren't given here. A pair of members is compared in the methods that have both. The methods disagree on it if two put it in opposite orders, each by more than any stated margin, and it's otherwise too close to tell if one is within that margin. Signs are counted likewise. A percentage is null where the mean size is within the margin. Agreement between methods doesn't show that they're right.", "quantities": [{"quantity": "Mg 2p3/2 binding energy from the clean face's vacuum level, in eV", "methods_and_checks": ["Plane-wave PAW DFT in VASP 6.6.1, as the difference of total energies with and without a core hole, corrected on a surface for the hole's periodic images. Each functional takes the same structure, which r²SCAN+rVV10 in our DFT code relaxed, mostly from a learned potential's proposal. Each element's binding energies are tied to one measured line, so the functionals' agreement on their size shows little, and it's their changes between members that test them. The runs have a frozen core, and on our test molecules r²SCAN's 2p shifts of Al, Si, P and S were on average 6 to 7% larger than all-electron PySCF's, by up to 0.6 eV, and some metals' were off by as large a share or more. A small shift whose initial- and final-state parts nearly cancel can be off by a larger one. A member with unlike atoms of an element gives the sort that its note names. Unless the quantity names an element, that atom can be of another element from one member to the next, as the one that binds comes first. Outside metals each face has its own zero, its vacuum level, so a change of binding energy between faces includes that of their potentials, and spectra wouldn't show it as it stands. Members can differ in their site and coverage, and their own records have the known errors."], "members": [{"member": "AlN(10-10), with one NH₂ on each top Al and one H on each top N", "note": "2p3/2 of Mg in C5H5Mg, bonded to 3 C, and to 2 N of the surface; its sort is unchecked against measurements", "r²SCAN": 54.91, "HSE06": 55.0, "PBEsol": 54.64}, {"member": "Ge(100)-(2×1), with one H on each dimer atom", "note": "2p3/2 of Mg in C5H5Mg, bonded to 5 C, and to Ge of the surface; its sort is unchecked against measurements", "r²SCAN": 55.36, "HSE06": 55.38, "PBEsol": 55.18}, {"member": "Ge(100)-(2×1), with one OH and one H on each dimer, and every OH on the same side of the row", "note": "2p3/2 of Mg in C5H5Mg, bonded to 5 C, and to 2 O of the surface; its sort is unchecked against measurements", "r²SCAN": 55.09, "HSE06": 55.15, "PBEsol": 54.92}, {"member": "Si(100)-(2×1), with one H on each dimer atom", "note": "2p3/2 of Mg in C5H5Mg, bonded to 5 C, and to Si of the surface; its sort is unchecked against measurements", "r²SCAN": 55.37, "HSE06": 55.41, "PBEsol": 55.21}, {"member": "Si₀.₅Ge₀.₅(100)-(2×1), with one H on each dimer atom", "note": "2p3/2 of Mg in C5H5Mg, bonded to 5 C, and to Si of the surface; its sort is unchecked against measurements", "r²SCAN": 55.3, "HSE06": 55.34, "PBEsol": 55.13}, {"member": "hydroxylated MgO(111), with 13.1 bridging OH per nm²", "note": "2p3/2 of Mg in C5H5Mg, bonded to 5 C, and to 3 O of the surface; its sort is unchecked against measurements", "r²SCAN": 52.72, "HSE06": 52.76, "PBEsol": 52.54}, {"member": "hydroxylated anatase TiO₂(001), with 4.7 terminal OH per nm²", "note": "2p3/2 of Mg in C5H5Mg, bonded to 5 C, and to 3 O of the surface; its sort is unchecked against measurements", "r²SCAN": 55.53, "HSE06": 55.64, "PBEsol": 55.34}, {"member": "hydroxylated bixbyite In₂O₃(111), with 3.4 bridging OH per nm²", "note": "2p3/2 of Mg in C5H5Mg, bonded to 5 C, and to 2 O of the surface; its sort is unchecked against measurements", "r²SCAN": 54.61, "HSE06": 54.68, "PBEsol": 54.46}, {"member": "hydroxylated monoclinic HfO₂(-111), with 2.3 terminal OH, 2.3 bridging OH and 2.3 H₂O per nm²", "note": "2p3/2 of Mg in C5H5Mg, bonded to 5 C, and to 3 O of the surface; its own record has a doubt; its sort is unchecked against measurements", "r²SCAN": 54.96, "HSE06": 55.04, "PBEsol": 54.76}, {"member": "hydroxylated monoclinic HfO₂(001), with 7.6 bridging OH per nm²", "note": "2p3/2 of Mg in C5H5Mg, bonded to 5 C, and to 3 O of the surface; its sort is unchecked against measurements", "r²SCAN": 54.97, "HSE06": 55.04, "PBEsol": 54.78}, {"member": "hydroxylated wurtzite ZnO(10-10), with 3.0 terminal OH, 3.0 bridging OH and 3.0 H₂O per nm²", "note": "2p3/2 of Mg in C5H5Mg, bonded to 5 C, and to 3 O of the surface; its own record has a doubt; its sort is unchecked against measurements", "r²SCAN": 54.81, "HSE06": 54.94, "PBEsol": 54.56}, {"member": "hydroxylated α-Al₂O₃(0001), with 15.3 bridging OH per nm²", "note": "2p3/2 of Mg in C5H5Mg, bonded to 5 C, and to 3 O of the surface; its sort is unchecked against measurements", "r²SCAN": 53.82, "HSE06": 53.89, "PBEsol": 53.66}, {"member": "hydroxylated β-Ga₂O₃(010), with 5.8 terminal OH and 5.8 bridging OH per nm²", "note": "2p3/2 of Mg in C5H5Mg, bonded to 5 C, and to 3 O of the surface; its sort is unchecked against measurements", "r²SCAN": 55.28, "HSE06": 55.38, "PBEsol": 55.05}, {"member": "α-cristobalite SiO₂(101) with 4.9 single silanols per nm²", "note": "2p3/2 of Mg in C5H5Mg, bonded to 5 C, and to 2 O of the surface; its sort is unchecked against measurements", "r²SCAN": 56.48, "HSE06": 56.56, "PBEsol": 56.31}, {"member": "β-Si₃N₄(0001) with 6.0 NH₂ and 6.0 NH per nm²", "note": "2p3/2 of Mg in C5H5Mg, bonded to 2 C, and to 3 N of the surface; its sort is unchecked against measurements", "r²SCAN": 54.01, "HSE06": 54.1, "PBEsol": 53.79}], "agreement": {"margin": 0.1, "all methods": {"on_each_member's_sign": {"agree": 15, "disagree": 0}, "on_each_pair's_order": {"agree": 92, "disagree": 0, "too_close_to_tell": 13}}, "HSE06 against r²SCAN": {"on_each_member's_sign": {"agree": 15, "disagree": 0}, "on_each_pair's_order": {"agree": 93, "disagree": 0, "too_close_to_tell": 12}, "mean_difference": 0.0727, "mean_absolute_difference_as_percent_of_the_mean_size": 0.1, "mean_absolute_difference_in_changes_between_members_as_percent_of_their_mean_size": 3.7}, "PBEsol against r²SCAN": {"on_each_member's_sign": {"agree": 15, "disagree": 0}, "on_each_pair's_order": {"agree": 94, "disagree": 0, "too_close_to_tell": 11}, "mean_difference": -0.193, "mean_absolute_difference_as_percent_of_the_mean_size": 0.4, "mean_absolute_difference_in_changes_between_members_as_percent_of_their_mean_size": 4.2}}}, {"quantity": "C 1s binding energy from the clean face's vacuum level, in eV", "methods_and_checks": ["Plane-wave PAW DFT in VASP 6.6.1, as the difference of total energies with and without a core hole, corrected on a surface for the hole's periodic images. Each functional takes the same structure, which r²SCAN+rVV10 in our DFT code relaxed, mostly from a learned potential's proposal. Each element's binding energies are tied to one measured line, so the functionals' agreement on their size shows little, and it's their changes between members that test them. The runs have a frozen core, and on our test molecules r²SCAN's 2p shifts of Al, Si, P and S were on average 6 to 7% larger than all-electron PySCF's, by up to 0.6 eV, and some metals' were off by as large a share or more. A small shift whose initial- and final-state parts nearly cancel can be off by a larger one. A member with unlike atoms of an element gives the sort that its note names. Unless the quantity names an element, that atom can be of another element from one member to the next, as the one that binds comes first. Outside metals each face has its own zero, its vacuum level, so a change of binding energy between faces includes that of their potentials, and spectra wouldn't show it as it stands. Members can differ in their site and coverage, and their own records have the known errors."], "members": [{"member": "AlN(10-10), with one NH₂ on each top Al and one H on each top N", "note": "1s of C in C5H5Mg, bonded to H, 2 C and Mg; its sort is unchecked against measurements", "r²SCAN": 288.51, "HSE06": 288.57, "PBEsol": 288.55}, {"member": "Ge(100)-(2×1), with one H on each dimer atom", "note": "1s of C in C5H5Mg, bonded to H, 2 C and Mg; its sort is unchecked against measurements", "r²SCAN": 289.51, "HSE06": 289.54, "PBEsol": 289.53}, {"member": "Ge(100)-(2×1), with one OH and one H on each dimer, and every OH on the same side of the row", "note": "1s of C in C5H5Mg, bonded to H, 2 C and Mg; its sort is unchecked against measurements", "r²SCAN": 288.62, "HSE06": 288.66, "PBEsol": 288.7}, {"member": "Si(100)-(2×1), with one H on each dimer atom", "note": "1s of C in C5H5Mg, bonded to H, 2 C and Mg; its sort is unchecked against measurements", "r²SCAN": 289.54, "HSE06": 289.57, "PBEsol": 289.56}, {"member": "Si₀.₅Ge₀.₅(100)-(2×1), with one H on each dimer atom", "note": "1s of C in C5H5Mg, bonded to H, 2 C and Mg; its sort is unchecked against measurements", "r²SCAN": 289.45, "HSE06": 289.49, "PBEsol": 289.48}, {"member": "hydroxylated MgO(111), with 13.1 bridging OH per nm²", "note": "1s of C in C5H5Mg, bonded to H, 2 C and Mg; its sort is unchecked against measurements", "r²SCAN": 287.39, "HSE06": 287.42, "PBEsol": 287.46}, {"member": "hydroxylated anatase TiO₂(001), with 4.7 terminal OH per nm²", "note": "1s of C in C5H5Mg, bonded to H, 2 C and Mg; its sort is unchecked against measurements", "r²SCAN": 288.68, "HSE06": 288.74, "PBEsol": 288.79}, {"member": "hydroxylated bixbyite In₂O₃(111), with 3.4 bridging OH per nm²", "note": "1s of C in C5H5Mg, bonded to H, 2 C and Mg; its sort is unchecked against measurements", "r²SCAN": 288.52, "HSE06": 288.58, "PBEsol": 288.61}, {"member": "hydroxylated monoclinic HfO₂(-111), with 2.3 terminal OH, 2.3 bridging OH and 2.3 H₂O per nm²", "note": "1s of C in C5H5Mg, bonded to H, 2 C and Mg; its own record has a doubt; its sort is unchecked against measurements", "r²SCAN": 288.85, "HSE06": 288.9, "PBEsol": 288.93}, {"member": "hydroxylated monoclinic HfO₂(001), with 7.6 bridging OH per nm²", "note": "1s of C in C5H5Mg, bonded to H, 2 C and Mg; its sort is unchecked against measurements", "r²SCAN": 288.83, "HSE06": 288.89, "PBEsol": 288.9}, {"member": "hydroxylated wurtzite ZnO(10-10), with 3.0 terminal OH, 3.0 bridging OH and 3.0 H₂O per nm²", "note": "1s of C in C5H5Mg, bonded to H, 2 C and Mg; its own record has a doubt; its sort is unchecked against measurements", "r²SCAN": 288.27, "HSE06": 288.36, "PBEsol": 288.31}, {"member": "hydroxylated α-Al₂O₃(0001), with 15.3 bridging OH per nm²", "note": "1s of C in C5H5Mg, bonded to H, 2 C and Mg; its sort is unchecked against measurements", "r²SCAN": 288.16, "HSE06": 288.19, "PBEsol": 288.25}, {"member": "hydroxylated β-Ga₂O₃(010), with 5.8 terminal OH and 5.8 bridging OH per nm²", "note": "1s of C in C5H5Mg, bonded to H, 2 C and Mg; its sort is unchecked against measurements", "r²SCAN": 288.83, "HSE06": 288.89, "PBEsol": 288.88}, {"member": "α-cristobalite SiO₂(101) with 4.9 single silanols per nm²", "note": "1s of C in C5H5Mg, bonded to H, 2 C and Mg; its sort is unchecked against measurements", "r²SCAN": 289.58, "HSE06": 289.64, "PBEsol": 289.68}, {"member": "β-Si₃N₄(0001) with 6.0 NH₂ and 6.0 NH per nm²", "note": "1s of C in C5H5Mg, bonded to H, 2 C and Mg; its sort is unchecked against measurements", "r²SCAN": 287.74, "HSE06": 287.77, "PBEsol": 287.84}], "agreement": {"margin": 0.1, "all methods": {"on_each_member's_sign": {"agree": 15, "disagree": 0}, "on_each_pair's_order": {"agree": 91, "disagree": 0, "too_close_to_tell": 14}}, "HSE06 against r²SCAN": {"on_each_member's_sign": {"agree": 15, "disagree": 0}, "on_each_pair's_order": {"agree": 93, "disagree": 0, "too_close_to_tell": 12}, "mean_difference": 0.0487, "mean_absolute_difference_as_percent_of_the_mean_size": 0.0, "mean_absolute_difference_in_changes_between_members_as_percent_of_their_mean_size": 2.6}, "PBEsol against r²SCAN": {"on_each_member's_sign": {"agree": 15, "disagree": 0}, "on_each_pair's_order": {"agree": 92, "disagree": 0, "too_close_to_tell": 13}, "mean_difference": 0.066, "mean_absolute_difference_as_percent_of_the_mean_size": 0.0, "mean_absolute_difference_in_changes_between_members_as_percent_of_their_mean_size": 4.8}}}, {"quantity": "shift from the substrate's own line, of a surface atom that the species has changed, in eV", "methods_and_checks": ["Plane-wave PAW DFT in VASP 6.6.1, as the difference of total energies with and without a core hole, corrected on a surface for the hole's periodic images. Each functional takes the same structure, which r²SCAN+rVV10 in our DFT code relaxed, mostly from a learned potential's proposal. Each element's binding energies are tied to one measured line, so the functionals' agreement on their size shows little, and it's their changes between members that test them. The runs have a frozen core, and on our test molecules r²SCAN's 2p shifts of Al, Si, P and S were on average 6 to 7% larger than all-electron PySCF's, by up to 0.6 eV, and some metals' were off by as large a share or more. A small shift whose initial- and final-state parts nearly cancel can be off by a larger one. A member with unlike atoms of an element gives the sort that its note names. Unless the quantity names an element, that atom can be of another element from one member to the next, as the one that binds comes first. Outside metals each face has its own zero, its vacuum level, so a change of binding energy between faces includes that of their potentials, and spectra wouldn't show it as it stands. Members can differ in their site and coverage, and their own records have the known errors."], "members": [{"member": "AlN(10-10), with one NH₂ on each top Al and one H on each top N", "note": "1s of surface N bonded to 2 H and Al, and to Mg of the species; its sort is unchecked against measurements", "r²SCAN": 1.55, "HSE06": 1.51, "PBEsol": 1.42}, {"member": "Ge(100)-(2×1), with one H on each dimer atom", "note": "3d5/2 of surface Ge bonded to 3 Ge, and to Mg of the species; its sort is unchecked against measurements", "r²SCAN": -0.3, "HSE06": -0.27, "PBEsol": -0.25}, {"member": "Si(100)-(2×1), with one H on each dimer atom", "note": "2p3/2 of surface Si bonded to 3 Si, and to Mg of the species; its sort is unchecked against measurements", "r²SCAN": -0.28, "HSE06": -0.25, "PBEsol": -0.22}, {"member": "Si₀.₅Ge₀.₅(100)-(2×1), with one H on each dimer atom", "note": "2p3/2 of surface Si bonded to 3 Ge, and to Mg of the species; its sort is unchecked against measurements", "r²SCAN": -0.32, "HSE06": -0.29, "PBEsol": -0.26}, {"member": "TiN(111), with a full layer of NH in the places of the next N", "note": "1s of surface N bonded to 3 Ti, and to Mg of the species; its sort is unchecked against measurements", "r²SCAN": -1.48, "RPBE": -1.48, "PBEsol": -1.48}, {"member": "hydroxylated MgO(111), with 13.1 bridging OH per nm²", "note": "1s of surface O bonded to 3 Mg, and to Mg of the species; its sort is unchecked against measurements", "r²SCAN": -0.98, "HSE06": -0.97, "PBEsol": -0.95}, {"member": "hydroxylated anatase TiO₂(001), with 4.7 terminal OH per nm²", "note": "1s of surface O bonded to Ti, and to Mg of the species; its sort is unchecked against measurements", "r²SCAN": -0.55, "HSE06": -0.63, "PBEsol": -0.49}, {"member": "hydroxylated bixbyite In₂O₃(111), with 3.4 bridging OH per nm²", "note": "1s of surface O bonded to 3 In, and to Mg of the species; its sort is unchecked against measurements", "r²SCAN": 0.06, "HSE06": 0.05, "PBEsol": 0.05}, {"member": "hydroxylated monoclinic HfO₂(-111), with 2.3 terminal OH, 2.3 bridging OH and 2.3 H₂O per nm²", "note": "1s of surface O bonded to H and Hf, and to Mg of the species; the mean of 1 at 1.14 and 1 at 1.53 in r²SCAN; its own record has a doubt; its sort is unchecked against measurements", "r²SCAN": 1.33, "HSE06": 1.3, "PBEsol": 1.19}, {"member": "hydroxylated monoclinic HfO₂(001), with 7.6 bridging OH per nm²", "note": "1s of surface O bonded to 2 Hf, and to Mg of the species; its sort is unchecked against measurements", "r²SCAN": -0.5, "HSE06": -0.54, "PBEsol": -0.49}, {"member": "hydroxylated wurtzite ZnO(10-10), with 3.0 terminal OH, 3.0 bridging OH and 3.0 H₂O per nm²", "note": "1s of surface O bonded to H and Zn, and to Mg of the species; the mean of 1 at 1.08 and 1 at 1.44 in r²SCAN; its own record has a doubt; its sort is unchecked against measurements", "r²SCAN": 1.26, "HSE06": 1.26, "PBEsol": 1.12}, {"member": "hydroxylated α-Al₂O₃(0001), with 15.3 bridging OH per nm²", "note": "1s of surface O bonded to 2 Al, and to Mg of the species; its sort is unchecked against measurements", "r²SCAN": -1.21, "HSE06": -1.21, "PBEsol": -1.15}, {"member": "hydroxylated β-Ga₂O₃(010), with 5.8 terminal OH and 5.8 bridging OH per nm²", "note": "1s of surface O bonded to 2 Ga, and to Mg of the species; its sort is unchecked against measurements", "r²SCAN": -0.57, "HSE06": -0.6, "PBEsol": -0.54}, {"member": "α-cristobalite SiO₂(101) with 4.9 single silanols per nm²", "note": "1s of surface O bonded to Si, and to Mg of the species; its sort is unchecked against measurements", "r²SCAN": -1.82, "HSE06": -1.85, "PBEsol": -1.71}, {"member": "β-Si₃N₄(0001) with 6.0 NH₂ and 6.0 NH per nm²", "note": "1s of surface N bonded to 2 Si, and to Mg of the species; its sort is unchecked against measurements", "r²SCAN": -1.21, "HSE06": -1.2, "PBEsol": -1.13}], "agreement": {"margin": 0.1, "all methods": {"on_each_member's_sign": {"agree": 14, "disagree": 0, "too_close_to_tell": 1}, "on_each_pair's_order": {"agree": 97, "disagree": 0, "too_close_to_tell": 8}}, "PBEsol against r²SCAN": {"on_each_member's_sign": {"agree": 14, "disagree": 0, "too_close_to_tell": 1}, "on_each_pair's_order": {"agree": 97, "disagree": 0, "too_close_to_tell": 8}, "mean_difference": 0.00867, "mean_absolute_difference_as_percent_of_the_mean_size": 7.2, "mean_absolute_difference_in_changes_between_members_as_percent_of_their_mean_size": 7.6}, "HSE06 against r²SCAN": {"on_each_member's_sign": {"agree": 13, "disagree": 0, "too_close_to_tell": 1}, "on_each_pair's_order": {"agree": 83, "disagree": 0, "too_close_to_tell": 8}, "mean_difference": -0.0107, "mean_absolute_difference_as_percent_of_the_mean_size": 3.1, "mean_absolute_difference_in_changes_between_members_as_percent_of_their_mean_size": 3.3}}}]}